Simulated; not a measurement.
{"formula": "Sr3Au2Zn2Sb4", "space_group": "P-3m1", "property": "Bader charges", "method": {"name": "r²SCAN+rVV10, with Bader's analysis of the density", "program": "our DFT code", "known_error": "In our tests on over 100 crystals, our DFT code's and VASP's mean charges of an element differed by 0.01 e in the median, and by about 0.3 e at most, in perchlorates, where our DFT code's match a calculation with all the electrons."}, "notes": ["Sites are numbered by element in the order of the structure's list, and are given only where an element's atoms differ by 0.05 e or more.", "A Bader charge is not an oxidation state: in a salt it's usually smaller, and in an alloy it also counts how the atoms share the space.", "Our own script averages the atoms' charges, and gives any maximum of the density on a bond between two like atoms of a non-metal or metalloid to those atoms.", "Electrons between the atoms, as in an electride, count as an atom's unless the density has a maximum there.", "The values leave out spin–orbit coupling."], "caution": "The crystal's structure or ground state is in some doubt; see the notes after the results.", "values": {"mean_charges_e": {"Sr": 1.44, "Au": -0.91, "Zn": 0.36, "Sb": -0.81}, "charges_of_unlike_sites_e": {"Sb1": -1.06, "Sb2": -0.55}, "mean_basin_volumes_Å3": {"Sr": 19.8, "Au": 29.2, "Zn": 19.0, "Sb": 36.6}}, "structure": {"cell": {"a": 4.637, "c": 16.246}, "sites": [["Sr", "1a", 0, 0, 0], ["Sr", "2c", 0, 0, 0.27], ["Au", "2d", "1/3", "2/3", 0.1364], ["Zn", "2d", "1/3", "2/3", 0.5643], ["Sb", "2d", "1/3", "2/3", 0.3945], ["Sb", "2d", "1/3", "2/3", 0.8657]], "relaxed_in": "r²SCAN+rVV10", "starting_structure": "a calculated one, made by putting other elements into a structure from the Materials Project or the Crystallography Open Database and relaxing it with the learned potential PET-OMat"}, "ground_state": {"method": "r²SCAN+rVV10", "program": "our DFT code", "energy_above_hull_meV_per_atom": 10, "magnetic_order": "none"}, "notes_on_the_results": {"notes": ["The remaining notes are on the crystal's structure and ground state.", "The ground state's bands, in r²SCAN+rVV10, touch or overlap only slightly, and that functional can close a real gap."]}, "run_times": {"this_property": ["Our DFT code, r²SCAN+rVV10 single point with Bader charges (11 atoms, 324 k-points): 14 s on 16 vCPUs (Intel Xeon)."]}}